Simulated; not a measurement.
{"formula": "NaFeAs2O7", "space_group": "C2", "property": "refractive index and optical absorption", "method": {"name": "r²SCAN+U by independent particles, moved to HSE06's gap, without excitons, local fields, phonons or spin–orbit coupling", "program": "dft", "known_error": "We have no test on magnets, and in our tests on 54 other crystals with direct gaps over 1.2 eV, it missed the refractive index measured below the gap by 3% on average."}, "notes": ["In a magnet one shift for all transitions is crude, and those within an ion's own shell, which colour many such crystals, are missing.", "The onsets share the error of HSE06's gap. In our tests on 44 magnetic insulators of 3d metals, HSE06 missed the measured gap, mostly an edge of absorption, by 0.7 eV on average, and was usually too wide.", "The remaining notes are on the crystal's structure and ground state.", "In our tests on oxides, the gap in r²SCAN with a U missed measured ones by 0.5 eV on average, and was about as often too wide as too narrow.", "r²SCAN+U can choose the wrong magnetic order, or give one to a crystal that really has none."], "structure": {"cell": {"a": 6.849, "b": 8.516, "c": 4.728, "beta": 101.45}, "sites": [["Na", "2a", 0, 0, 0], ["Fe", "2a", 0, 0.3867, 0], ["As", "4c", 0.2171, 0.7189, 0.4136], ["O", "2b", 0, 0.8003, 0.5], ["O", "4c", 0.1198, 0.207, 0.2747], ["O", "4c", 0.1686, 0.5459, 0.25], ["O", "4c", 0.2319, 0.3602, 0.8074]], "relaxed_in": "r²SCAN+U (U = 2.5 eV on Fe)", "starting_structure": "a calculated one from the Open Quantum Materials Database"}, "values": {"refractive_index_at_long_wavelengths": 1.83, "electronic_permittivity": 3.35, "refractive_index_at_589_nm": 1.87, "refractive_index_at_589_nm_by_polarisation": {"at 22° from a": 1.85, "at 34° from c": 1.88, "along b": 1.89}, "birefringence_at_long_wavelengths": 0.035, "birefringence_at_589_nm": 0.036, "abbe_number": 25, "onset_of_direct_absorption_at_1_per_μm_eV": 4.23, "onset_above_band_gap_eV": 0.02, "onset_of_direct_absorption_at_10_per_μm_eV": 4.29, "direct_absorption_at_589_nm_per_μm": 0, "efficiency_of_an_ideal_solar_cell_0.5_μm_thick_by_direct_absorption_percent": 0.0}, "ground_state": {"method": "r²SCAN+U", "program": "dft", "energy_above_hull_meV_per_atom": 0, "magnetic_order": "antiferromagnetic"}, "notes_on_the_results": {"notes": ["Every transition is moved up by 1.17 eV, which makes the least direct gap 4.23 eV, as in HSE06. The band gap in HSE06 is 4.20 eV, and without phonons nothing is absorbed between the two.", "The transition across r²SCAN+U's least direct gap is weak: its Kane energy 2|p|²/m is 0.07 eV, as a mean over polarisations. The first transition at that point whose mean Kane energy is 1 eV or more lies 1.29 eV higher. But absorption is strong just above that gap, so the transition across the least direct gap doesn't describe the edge.", "The polarisations' onsets lie close together: their spread, from where one reaches 1 per μm to where all do, is 0.03 eV.", "Up to 11 eV, the mean ε₂, smoothed by 0.1 eV, has peaks of 2.9 at 5.3 eV, 2.2 at 7.5 eV and 2.1 at 8.3 eV."]}, "run_times": {"this_property": ["HSE06 single point with band energies (22 atoms, 30 k-points, bands at 6 k-points, spin-polarised): 90 s on 16 vCPUs (Intel Xeon).", "r²SCAN+U single point with independent-particle optics (22 atoms, 144 k-points, 168 bands, k·p interpolation between the k-points, spin-polarised): 2.4 min on 16 vCPUs (Intel Xeon).", "r²SCAN+U single point with independent-particle optics (22 atoms, 144 k-points, 1 k-point for the optics, 44 empty bands, spin-polarised): 55 s on 16 vCPUs (Intel Xeon).", "Together these used 78 vCPU-minutes."]}}